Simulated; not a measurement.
{"formula": "Sc2Rh4ZnAl", "space_group": "P4/mmm", "property": "Bader charges", "method": {"name": "r²SCAN, with Bader's analysis of the density", "program": "our DFT code", "known_error": "In our tests on over 100 crystals, our DFT code's and VASP's mean charges of an element differed by 0.01 e in the median, and by about 0.3 e at most, in perchlorates, where our DFT code's match a calculation with all the electrons."}, "notes": ["A Bader charge is not an oxidation state: in a salt it's usually smaller, and in an alloy it also counts how the atoms share the space.", "Our own script averages the atoms' charges, and gives any maximum of the density on a bond between two like atoms of a non-metal or metalloid to those atoms.", "Electrons between the atoms, as in an electride, count as an atom's unless the density has a maximum there."], "values": {"mean_charges_e": {"Sc": 1.59, "Rh": -1.27, "Zn": 0.24, "Al": 1.67}, "mean_basin_volumes_Å3": {"Sc": 9.3, "Rh": 20.1, "Zn": 12.2, "Al": 7.1}}, "structure": {"cell": {"a": 4.368, "c": 6.197}, "sites": [["Sc", "1a", 0, 0, 0], ["Sc", "1d", 0.5, 0.5, 0.5], ["Rh", "4i", 0, 0.5, 0.2459], ["Zn", "1b", 0, 0, 0.5], ["Al", "1c", 0.5, 0.5, 0]], "relaxed_in": "r²SCAN", "starting_structure": "a calculated one from the Open Quantum Materials Database"}, "ground_state": {"method": "r²SCAN", "program": "our DFT code", "energy_above_hull_meV_per_atom": 0, "magnetic_order": "none"}, "run_times": {"this_property": ["Our DFT code, r²SCAN single point with Bader charges (8 atoms, 720 k-points): 23 s on 4 vCPUs (AMD EPYC)."]}}